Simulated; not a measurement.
{"material": "amorphous PScO₄ on GaN", "family": "amorphous insulators on GaN and silicon carbide", "design": {"channel": "GaN", "host": "P", "guest": "Sc", "share": 0.5, "nitrogen": 0}, "what": "one periodic stack of amorphous PScO₄ and GaN(0001), with two interfaces", "formula": "Ga120Sc19H18N120O85P19", "method": "Quenched from the melt with the learned potential PET-MAD, and partly relaxed in r²SCAN with the channel's inner planes held. The barriers use this stack's line-up, HSE06 edges for the channel, and dielectric-dependent PBE0 edges for the vibrating glass. The channel is two mirrored halves, whose backs are capped with hydrogen and face each other across a gap.", "check_against_measurements": {"summary": "Barriers for holes were compared with 18 photoemission values from three groups, mostly of simple oxides on GaN. A change of insulator within one group's values was 0.63 eV off, against 1.03 eV for predicting no change, but among the metal oxides alone it was hardly better than predicting no change. Barriers for electrons failed the same check (1.6 eV off, no better than no change), and oxynitrides, the interface's own dipole and the other properties are unchecked.", "properties": {"barrier for holes": {"bar": "missed, with an error in a change of 0.63 eV, where 0.5 was allowed and predicting no change gives 1.03", "least_change_taken_as_resolved": "0.65 eV"}}, "failed": {"barrier for electrons": "an error in a change of 1.63 eV, against a bar of 0.50 and 1.60 for predicting no change"}}, "known_limit": "Against 12 measured cases on GaN and SiC, ten of this method's conduction edges were within about 0.8 eV, as often high as low. MgO's was about 3 eV too low, and that of an oxide of Al and Ti 1.5 eV too high. So a change in the barrier for electrons between insulators was no better than predicting none.", "caveats": ["By our own rule, a cell is partly crystallised if its cations' strongest Bragg peak is over half a perfect crystal's. Glassy ones have 0.15 to 0.4 of it, and some lie between.", "The hybrid's gaps of these glasses can miss those of real films by about 2 eV either way. Silica's is 9.9 eV against a measured 8.9 (Afanas'ev and Stesmans, 2000), and MgO's barriers on GaN are 2.3 eV for holes and 0.1 for electrons, against a measured 1.2 and 2.8 (Supardan and colleagues, 2019)."], "quench_ps": 13.8, "partly_crystallised": false, "strongest_bragg_peak_of_the_cations": 0.173, "barriers_ev": {"electrons": 3.597, "holes": 1.458}, "r2scan_gap_at_one_k_point_ev": 2.401, "largest_force_left_ev_angstrom": 0.052, "structure_from_learned_potential": {"lattice_angstrom": [[9.567, 5.524, 0.0], [-9.567, 5.524, 0.0], [0.0, 0.0, 48.204]], "sites_fractional": [["Ga", 0.0005, 0.4959, 0.5816], ["Ga", 0.1641, 0.8299, 0.5836], ["Ga", 0.9974, 0.9986, 0.5773], ["Ga", 0.1629, 0.3323, 0.5784], ["Ga", 0.332, 0.6679, 0.5828], ["Ga", 0.3314, 0.1691, 0.5817], ["Ga", 0.4987, 0.501, 0.5834], ["Ga", 0.6691, 0.8341, 0.5813], ["Ga", 0.4982, 0.9993, 0.5841], ["Ga", 0.656, 0.3299, 0.5823], ["Ga", 0.8312, 0.6639, 0.5831], ["Ga", 0.8286, 0.1644, 0.5814], ["N", 0.1656, 0.6662, 0.5683], ["N", 0.33, 0.0009, 0.5707], ["N", 0.1675, 0.1669, 0.5673], ["N", 0.3324, 0.501, 0.5693], ["N", 0.5, 0.8334, 0.5696], ["N", 0.492, 0.3347, 0.5683], ["N", 0.6655, 0.664, 0.5689], ["N", 0.8316, 0.0008, 0.567], ["N", 0.6618, 0.1647, 0.5687], ["N", 0.8298, 0.4956, 0.57], ["N", 0.9983, 0.83, 0.5691], ["N", 0.9952, 0.3293, 0.5677], ["Ga", 0.1669, 0.6667, 0.5283], ["Ga", 0.3331, 0.9999, 0.529], ["Ga", 0.1679, 0.1671, 0.527], ["Ga", 0.3346, 0.5013, 0.5283], ["Ga", 0.5, 0.8337, 0.5287], ["Ga", 0.4991, 0.3339, 0.528], ["Ga", 0.6667, 0.6661, 0.5284], ["Ga", 0.8322, 0.0003, 0.5272], ["Ga", 0.6656, 0.1661, 0.5285], ["Ga", 0.8327, 0.4992, 0.5288], ["Ga", 0.9999, 0.8314, 0.5282], ["Ga", 0.9984, 0.3327, 0.5275], ["N", 0.0, 0.5, 0.5149], ["N", 0.1667, 0.8333, 0.5149], ["N", 0.0, 0.0, 0.5149], ["N", 0.1667, 0.3333, 0.5149], ["N", 0.3333, 0.6667, 0.5149], ["N", 0.3333, 0.1667, 0.5149], ["N", 0.5, 0.5, 0.5149], ["N", 0.6667, 0.8333, 0.5149], ["N", 0.5, 0.0, 0.5149], ["N", 0.6667, 0.3333, 0.5149], ["N", 0.8333, 0.6667, 0.5149], ["N", 0.8333, 0.1667, 0.5149], ["Ga", 0.0, 0.5, 0.4743], ["Ga", 0.1667, 0.8333, 0.4743], ["Ga", 0.0, 0.0, 0.4743], ["Ga", 0.1667, 0.3333, 0.4743], ["Ga", 0.3333, 0.6667, 0.4743], ["Ga", 0.3333, 0.1667, 0.4743], ["Ga", 0.5, 0.5, 0.4743], ["Ga", 0.6667, 0.8333, 0.4743], ["Ga", 0.5, 0.0, 0.4743], ["Ga", 0.6667, 0.3333, 0.4743], ["Ga", 0.8333, 0.6667, 0.4743], ["Ga", 0.8333, 0.1667, 0.4743], ["N", 0.1667, 0.6667, 0.461], ["N", 0.3333, 1.0, 0.461], ["N", 0.1667, 0.1667, 0.461], ["N", 0.3333, 0.5, 0.461], ["N", 0.5, 0.8333, 0.461], ["N", 0.5, 0.3333, 0.461], ["N", 0.6667, 0.6667, 0.461], ["N", 0.8333, 1.0, 0.461], ["N", 0.6667, 0.1667, 0.461], ["N", 0.8333, 0.5, 0.461], ["N", 0.0, 0.8333, 0.461], ["N", 1.0, 0.3333, 0.461], ["Ga", 0.1667, 0.6667, 0.4204], ["Ga", 0.3333, 1.0, 0.4204], ["Ga", 0.1667, 0.1667, 0.4204], ["Ga", 0.3333, 0.5, 0.4204], ["Ga", 0.5, 0.8333, 0.4204], ["Ga", 0.5, 0.3333, 0.4204], ["Ga", 0.6667, 0.6667, 0.4204], ["Ga", 0.8333, 1.0, 0.4204], ["Ga", 0.6667, 0.1667, 0.4204], ["Ga", 0.8333, 0.5, 0.4204], ["Ga", 0.0, 0.8333, 0.4204], ["Ga", 1.0, 0.3333, 0.4204], ["N", 0.0, 0.5, 0.4071], ["N", 0.1667, 0.8333, 0.4071], ["N", 0.0, 0.0, 0.4071], ["N", 0.1667, 0.3333, 0.4071], ["N", 0.3333, 0.6667, 0.4071], ["N", 0.3333, 0.1667, 0.4071], ["N", 0.5, 0.5, 0.4071], ["N", 0.6667, 0.8333, 0.4071], ["N", 0.5, 0.0, 0.4071], ["N", 0.6667, 0.3333, 0.4071], ["N", 0.8333, 0.6667, 0.4071], ["N", 0.8333, 0.1667, 0.4071], ["Ga", 0.0, 0.5, 0.3665], ["Ga", 0.1667, 0.8333, 0.3665], ["Ga", 0.0, 0.0, 0.3665], ["Ga", 0.1667, 0.3333, 0.3665], ["Ga", 0.3333, 0.6667, 0.3665], ["Ga", 0.3333, 0.1667, 0.3665], ["Ga", 0.5, 0.5, 0.3665], ["Ga", 0.6667, 0.8333, 0.3665], ["Ga", 0.5, 0.0, 0.3665], ["Ga", 0.6667, 0.3333, 0.3665], ["Ga", 0.8333, 0.6667, 0.3665], ["Ga", 0.8333, 0.1667, 0.3665], ["N", 0.1667, 0.6667, 0.3533], ["N", 0.3333, 1.0, 0.3533], ["N", 0.1667, 0.1667, 0.3533], ["N", 0.3333, 0.5, 0.3533], ["N", 0.5, 0.8333, 0.3533], ["N", 0.5, 0.3333, 0.3533], ["N", 0.6667, 0.6667, 0.3533], ["N", 0.8333, 1.0, 0.3533], ["N", 0.6667, 0.1667, 0.3533], ["N", 0.8333, 0.5, 0.3533], ["N", 0.0, 0.8333, 0.3533], ["N", 1.0, 0.3333, 0.3533], ["H", 0.3333, 1.0, 0.3321], ["H", 0.1667, 0.1667, 0.3321], ["H", 0.3333, 0.5, 0.3321], ["H", 0.5, 0.8333, 0.3321], ["H", 0.6667, 0.6667, 0.3321], ["H", 0.6667, 0.1667, 0.3321], ["H", 0.8333, 0.5, 0.3321], ["H", 0.0, 0.8333, 0.3321], ["H", 1.0, 0.3333, 0.3321], ["Ga", 0.999, 0.4996, 0.0009], ["Ga", 0.1662, 0.8347, 0.0009], ["Ga", 0.9917, 0.9961, 0.9997], ["Ga", 0.1628, 0.3339, 0.9995], ["Ga", 0.3287, 0.6623, 0.9993], ["Ga", 0.3311, 0.1627, 0.0003], ["Ga", 0.4971, 0.4994, 0.9995], ["Ga", 0.6637, 0.8318, 0.0017], ["Ga", 0.4932, 0.9973, 0.0003], ["Ga", 0.6651, 0.33, 0.0008], ["Ga", 0.8324, 0.6645, 0.0002], ["Ga", 0.8276, 0.1619, 0.0011], ["N", 0.1662, 0.6675, 0.0135], ["N", 0.3307, 0.9993, 0.0153], ["N", 0.1621, 0.1652, 0.0113], ["N", 0.3298, 0.4978, 0.0135], ["N", 0.4944, 0.829, 0.0125], ["N", 0.4982, 0.3326, 0.0124], ["N", 0.6666, 0.6658, 0.0131], ["N", 0.8291, 0.9972, 0.0149], ["N", 0.6613, 0.1615, 0.0137], ["N", 0.832, 0.4982, 0.0135], ["N", 0.9975, 0.8328, 0.0129], ["N", 0.9945, 0.3296, 0.0133], ["Ga", 0.1673, 0.6672, 0.0539], ["Ga", 0.3332, 0.0, 0.0546], ["Ga", 0.1661, 0.1666, 0.0531], ["Ga", 0.333, 0.4999, 0.0537], ["Ga", 0.4987, 0.8326, 0.0536], ["Ga", 0.4998, 0.3333, 0.0535], ["Ga", 0.6669, 0.6664, 0.0538], ["Ga", 0.8332, 0.9998, 0.0546], ["Ga", 0.6659, 0.1656, 0.054], ["Ga", 0.8335, 0.4999, 0.054], ["Ga", 0.9999, 0.8335, 0.0536], ["Ga", 0.9994, 0.3327, 0.0538], ["N", 0.0, 0.5, 0.0672], ["N", 0.1667, 0.8333, 0.0672], ["N", 0.0, 0.0, 0.0672], ["N", 0.1667, 0.3333, 0.0672], ["N", 0.3333, 0.6667, 0.0672], ["N", 0.3333, 0.1667, 0.0672], ["N", 0.5, 0.5, 0.0672], ["N", 0.6667, 0.8333, 0.0672], ["N", 0.5, 0.0, 0.0672], ["N", 0.6667, 0.3333, 0.0672], ["N", 0.8333, 0.6667, 0.0672], ["N", 0.8333, 0.1667, 0.0672], ["Ga", 0.0, 0.5, 0.1078], ["Ga", 0.1667, 0.8333, 0.1078], ["Ga", 0.0, 0.0, 0.1078], ["Ga", 0.1667, 0.3333, 0.1078], ["Ga", 0.3333, 0.6667, 0.1078], ["Ga", 0.3333, 0.1667, 0.1078], ["Ga", 0.5, 0.5, 0.1078], ["Ga", 0.6667, 0.8333, 0.1078], ["Ga", 0.5, 0.0, 0.1078], ["Ga", 0.6667, 0.3333, 0.1078], ["Ga", 0.8333, 0.6667, 0.1078], ["Ga", 0.8333, 0.1667, 0.1078], ["N", 0.1667, 0.6667, 0.121], ["N", 0.3333, 1.0, 0.121], ["N", 0.1667, 0.1667, 0.121], ["N", 0.3333, 0.5, 0.121], ["N", 0.5, 0.8333, 0.121], ["N", 0.5, 0.3333, 0.121], ["N", 0.6667, 0.6667, 0.121], ["N", 0.8333, 1.0, 0.121], ["N", 0.6667, 0.1667, 0.121], ["N", 0.8333, 0.5, 0.121], ["N", 0.0, 0.8333, 0.121], ["N", 1.0, 0.3333, 0.121], ["Ga", 0.1667, 0.6667, 0.1616], ["Ga", 0.3333, 1.0, 0.1616], ["Ga", 0.1667, 0.1667, 0.1616], ["Ga", 0.3333, 0.5, 0.1616], ["Ga", 0.5, 0.8333, 0.1616], ["Ga", 0.5, 0.3333, 0.1616], ["Ga", 0.6667, 0.6667, 0.1616], ["Ga", 0.8333, 1.0, 0.1616], ["Ga", 0.6667, 0.1667, 0.1616], ["Ga", 0.8333, 0.5, 0.1616], ["Ga", 0.0, 0.8333, 0.1616], ["Ga", 1.0, 0.3333, 0.1616], ["N", 0.0, 0.5, 0.1749], ["N", 0.1667, 0.8333, 0.1749], ["N", 0.0, 0.0, 0.1749], ["N", 0.1667, 0.3333, 0.1749], ["N", 0.3333, 0.6667, 0.1749], ["N", 0.3333, 0.1667, 0.1749], ["N", 0.5, 0.5, 0.1749], ["N", 0.6667, 0.8333, 0.1749], ["N", 0.5, 0.0, 0.1749], ["N", 0.6667, 0.3333, 0.1749], ["N", 0.8333, 0.6667, 0.1749], ["N", 0.8333, 0.1667, 0.1749], ["Ga", 0.0, 0.5, 0.2155], ["Ga", 0.1667, 0.8333, 0.2155], ["Ga", 0.0, 0.0, 0.2155], ["Ga", 0.1667, 0.3333, 0.2155], ["Ga", 0.3333, 0.6667, 0.2155], ["Ga", 0.3333, 0.1667, 0.2155], ["Ga", 0.5, 0.5, 0.2155], ["Ga", 0.6667, 0.8333, 0.2155], ["Ga", 0.5, 0.0, 0.2155], ["Ga", 0.6667, 0.3333, 0.2155], ["Ga", 0.8333, 0.6667, 0.2155], ["Ga", 0.8333, 0.1667, 0.2155], ["N", 0.1667, 0.6667, 0.2288], ["N", 0.3333, 1.0, 0.2288], ["N", 0.1667, 0.1667, 0.2288], ["N", 0.3333, 0.5, 0.2288], ["N", 0.5, 0.8333, 0.2288], ["N", 0.5, 0.3333, 0.2288], ["N", 0.6667, 0.6667, 0.2288], ["N", 0.8333, 1.0, 0.2288], ["N", 0.6667, 0.1667, 0.2288], ["N", 0.8333, 0.5, 0.2288], ["N", 0.0, 0.8333, 0.2288], ["N", 1.0, 0.3333, 0.2288], ["H", 0.3333, 1.0, 0.25], ["H", 0.1667, 0.1667, 0.25], ["H", 0.3333, 0.5, 0.25], ["H", 0.5, 0.8333, 0.25], ["H", 0.6667, 0.6667, 0.25], ["H", 0.6667, 0.1667, 0.25], ["H", 0.8333, 0.5, 0.25], ["H", 0.0, 0.8333, 0.25], ["H", 1.0, 0.3333, 0.25], ["P", 0.1623, 0.5011, 0.9501], ["P", 0.9381, 0.821, 0.7435], ["O", 0.3486, 0.8774, 0.7343], ["O", 0.8034, 0.2558, 0.7403], ["O", 0.6965, 0.4712, 0.9284], ["O", 0.4672, 0.8005, 0.6712], ["O", 0.679, 0.5846, 0.8708], ["O", 0.6252, 0.1054, 0.8179], ["O", 0.5019, 0.524, 0.9627], ["O", 0.1074, 0.4179, 0.7726], ["Sc", 0.1875, 0.0723, 0.7872], ["Sc", 0.5254, 0.65, 0.9352], ["O", 0.8998, 0.6166, 0.7941], ["O", 0.4777, 0.3427, 0.8832], ["O", 0.2985, 0.9534, 0.6758], ["O", 0.5289, 0.6036, 0.7159], ["O", 0.4473, 0.4856, 0.8471], ["O", 0.0443, 0.5165, 0.9636], ["O", 0.5857, 0.2826, 0.6171], ["Sc", 0.9781, 0.3948, 0.8925], ["O", 0.642, 0.488, 0.6701], ["P", 0.3254, 0.7371, 0.7495], ["O", 0.4512, 0.9816, 0.9628], ["O", 0.9866, 0.2349, 0.8833], ["O", 0.9786, 0.4252, 0.7015], ["O", 0.051, 0.1485, 0.6586], ["Sc", 0.8322, 0.0117, 0.6426], ["O", 0.4511, 0.1112, 0.7142], ["O", 0.6892, 0.3845, 0.8274], ["Sc", 0.1979, 0.5031, 0.6433], ["P", 0.8087, 0.988, 0.9513], ["O", 0.8382, 0.6592, 0.622], ["O", 0.0275, 0.4941, 0.6194], ["O", 0.3197, 0.4455, 0.6665], ["O", 0.9234, 0.6717, 0.9118], ["O", 0.1885, 0.8673, 0.9633], ["P", 0.7657, 0.4661, 0.6781], ["O", 0.3432, 0.4539, 0.7844], ["O", 0.3273, 0.664, 0.6211], ["Sc", 0.4135, 0.1406, 0.8903], ["O", 0.6614, 0.6052, 0.7979], ["O", 0.4626, 0.7525, 0.7582], ["O", 0.4873, 0.9868, 0.6223], ["O", 0.8059, 0.1469, 0.6195], ["Sc", 0.3374, 0.5064, 0.7069], ["O", 0.2556, 0.6361, 0.7244], ["O", 0.7274, 0.7072, 0.9267], ["P", 0.6997, 0.3295, 0.9331], ["O", 0.7929, 0.6726, 0.7538], ["O", 0.2428, 0.3682, 0.7368], ["O", 0.6901, 0.0366, 0.6677], ["Sc", 0.6791, 0.6681, 0.6409], ["O", 0.6784, 0.4218, 0.7717], ["O", 0.1597, 0.6448, 0.6663], ["O", 0.7009, 0.008, 0.8583], ["O", 0.856, 0.8771, 0.7284], ["Sc", 0.3333, 0.8322, 0.6453], ["P", 0.0996, 0.9514, 0.8545], ["P", 0.76, 0.5753, 0.7808], ["O", 0.8609, 0.652, 0.9626], ["O", 0.7046, 0.3154, 0.9644], ["P", 0.8687, 0.3858, 0.7246], ["O", 0.7432, 0.4035, 0.7083], ["O", 0.3359, 0.1314, 0.9628], ["O", 0.1393, 0.2127, 0.7783], ["P", 0.8071, 0.6326, 0.9329], ["O", 0.9465, 0.5231, 0.7426], ["O", 0.2209, 0.0529, 0.8723], ["Sc", 0.0267, 0.5348, 0.782], ["O", 0.012, 0.9001, 0.7694], ["O", 0.1468, 0.497, 0.9188], ["O", 0.7913, 0.3787, 0.6574], ["O", 0.1591, 0.3681, 0.9615], ["O", 0.1425, 0.3103, 0.6179], ["O", 0.5122, 0.1903, 0.6664], ["Sc", 0.0001, 0.6335, 0.6395], ["P", 0.5183, 0.4921, 0.8749], ["O", 0.9541, 0.9206, 0.868], ["Sc", 0.6391, 0.7623, 0.7373], ["P", 0.8226, 0.3961, 0.8384], ["Sc", 0.8853, 0.6852, 0.8716], ["O", 0.7155, 0.8387, 0.6181], ["O", 0.3089, 0.6306, 0.9592], ["P", 0.1245, 0.1713, 0.6312], ["O", 0.22, 0.7072, 0.7725], ["O", 0.3151, 0.1955, 0.6845], ["P", 0.3244, 0.9931, 0.9515], ["O", 0.011, 0.0387, 0.6153], ["O", 0.3182, 0.9913, 0.9205], ["O", 0.6682, 0.8559, 0.9623], ["O", 0.6256, 0.9006, 0.7126], ["O", 0.1127, 0.01, 0.8254], ["O", 0.5195, 0.0851, 0.7622], ["O", 0.4727, 0.5593, 0.8978], ["Sc", 0.4726, 0.4343, 0.8091], ["O", 0.5726, 0.2156, 0.9198], ["O", 0.5137, 0.508, 0.6221], ["Sc", 0.6514, 0.1762, 0.6396], ["P", 0.6171, 0.8882, 0.6814], ["Sc", 0.8687, 0.0402, 0.881], ["P", 0.208, 0.3634, 0.7676], ["Sc", 0.4407, 0.3451, 0.6522], ["O", 0.2703, 0.1837, 0.6259], ["Sc", 0.5855, 0.2326, 0.7925], ["O", 0.5193, 0.0807, 0.8651], ["O", 0.0265, 0.7818, 0.7254], ["O", 0.1585, 0.8057, 0.6216], ["Sc", 0.0765, 0.6441, 0.706], ["O", 0.9251, 0.4061, 0.8164], ["O", 0.8143, 0.1199, 0.9633], ["P", 0.645, 0.1019, 0.8487], ["O", 0.8008, 0.9874, 0.9202], ["O", 0.9003, 0.613, 0.6789], ["O", 0.8339, 0.3491, 0.9203], ["O", 0.7116, 0.8286, 0.6702], ["P", 0.3822, 0.1052, 0.6845], ["O", 0.278, 0.0458, 0.7526], ["O", 0.4106, 0.2306, 0.8008], ["O", 0.9012, 0.5035, 0.862], ["P", 0.3989, 0.0334, 0.7427], ["O", 0.0758, 0.8017, 0.8541], ["O", 0.9345, 0.9763, 0.9622], ["O", 0.7752, 0.2575, 0.8568]]}, "structure_after_r2scan": {"lattice_angstrom": [[9.567, 5.524, 0.0], [-9.567, 5.524, 0.0], [0.0, 0.0, 48.204]], "sites_fractional": [["Ga", 0.0043, 0.499, 0.5818], ["Ga", 0.1673, 0.8327, 0.5836], ["Ga", 0.0003, 0.0017, 0.5778], ["Ga", 0.166, 0.335, 0.5786], ["Ga", 0.3347, 0.6708, 0.5829], ["Ga", 0.3351, 0.172, 0.5822], ["Ga", 0.5022, 0.504, 0.5835], ["Ga", 0.6723, 0.8368, 0.5815], ["Ga", 0.5012, 0.0021, 0.5841], ["Ga", 0.6587, 0.3325, 0.5824], ["Ga", 0.8344, 0.6669, 0.5832], ["Ga", 0.8315, 0.1675, 0.5814], ["N", 0.1688, 0.6691, 0.5682], ["N", 0.333, 0.0034, 0.5706], ["N", 0.1705, 0.1695, 0.5674], ["N", 0.3352, 0.5035, 0.5694], ["N", 0.5031, 0.8361, 0.5696], ["N", 0.4951, 0.3373, 0.5683], ["N", 0.6687, 0.6669, 0.5689], ["N", 0.8347, 0.0037, 0.5672], ["N", 0.6646, 0.1674, 0.5686], ["N", 0.8332, 0.4984, 0.57], ["N", 0.0012, 0.8334, 0.5692], ["N", 0.9985, 0.332, 0.5677], ["Ga", 0.1673, 0.6671, 0.5284], ["Ga", 0.3335, 0.0004, 0.5291], ["Ga", 0.1683, 0.1674, 0.5272], ["Ga", 0.335, 0.5018, 0.5285], ["Ga", 0.5004, 0.834, 0.5289], ["Ga", 0.4992, 0.3341, 0.5282], ["Ga", 0.667, 0.6664, 0.5286], ["Ga", 0.8325, 0.0005, 0.5274], ["Ga", 0.6659, 0.1664, 0.5286], ["Ga", 0.8331, 0.4995, 0.529], ["Ga", 0.0002, 0.8319, 0.5284], ["Ga", 0.9988, 0.3331, 0.5276], ["N", 0.0, 0.5, 0.5149], ["N", 0.1667, 0.8333, 0.5149], ["N", 0.0, 0.0, 0.5149], ["N", 0.1667, 0.3333, 0.5149], ["N", 0.3333, 0.6667, 0.5149], ["N", 0.3333, 0.1667, 0.5149], ["N", 0.5, 0.5, 0.5149], ["N", 0.6667, 0.8333, 0.5149], ["N", 0.5, 0.0, 0.5149], ["N", 0.6667, 0.3333, 0.5149], ["N", 0.8333, 0.6667, 0.5149], ["N", 0.8333, 0.1667, 0.5149], ["Ga", 0.0, 0.5, 0.4743], ["Ga", 0.1667, 0.8333, 0.4743], ["Ga", 0.0, 0.0, 0.4743], ["Ga", 0.1667, 0.3333, 0.4743], ["Ga", 0.3333, 0.6667, 0.4743], ["Ga", 0.3333, 0.1667, 0.4743], ["Ga", 0.5, 0.5, 0.4743], ["Ga", 0.6667, 0.8333, 0.4743], ["Ga", 0.5, 0.0, 0.4743], ["Ga", 0.6667, 0.3333, 0.4743], ["Ga", 0.8333, 0.6667, 0.4743], ["Ga", 0.8333, 0.1667, 0.4743], ["N", 0.1667, 0.6667, 0.461], ["N", 0.3333, 1.0, 0.461], ["N", 0.1667, 0.1667, 0.461], ["N", 0.3333, 0.5, 0.461], ["N", 0.5, 0.8333, 0.461], ["N", 0.5, 0.3333, 0.461], ["N", 0.6667, 0.6667, 0.461], ["N", 0.8333, 1.0, 0.461], ["N", 0.6667, 0.1667, 0.461], ["N", 0.8333, 0.5, 0.461], ["N", 0.0, 0.8333, 0.461], ["N", 1.0, 0.3333, 0.461], ["Ga", 0.1667, 0.6667, 0.4204], ["Ga", 0.3333, 1.0, 0.4204], ["Ga", 0.1667, 0.1667, 0.4204], ["Ga", 0.3333, 0.5, 0.4204], ["Ga", 0.5, 0.8333, 0.4204], ["Ga", 0.5, 0.3333, 0.4204], ["Ga", 0.6667, 0.6667, 0.4204], ["Ga", 0.8333, 1.0, 0.4204], ["Ga", 0.6667, 0.1667, 0.4204], ["Ga", 0.8333, 0.5, 0.4204], ["Ga", 0.0, 0.8333, 0.4204], ["Ga", 1.0, 0.3333, 0.4204], ["N", 0.0, 0.5, 0.4071], ["N", 0.1667, 0.8333, 0.4071], ["N", 0.0, 0.0, 0.4071], ["N", 0.1667, 0.3333, 0.4071], ["N", 0.3333, 0.6667, 0.4071], ["N", 0.3333, 0.1667, 0.4071], ["N", 0.5, 0.5, 0.4071], ["N", 0.6667, 0.8333, 0.4071], ["N", 0.5, 0.0, 0.4071], ["N", 0.6667, 0.3333, 0.4071], ["N", 0.8333, 0.6667, 0.4071], ["N", 0.8333, 0.1667, 0.4071], ["Ga", 0.0, 0.5, 0.3665], ["Ga", 0.1667, 0.8333, 0.3665], ["Ga", 0.0, 0.0, 0.3665], ["Ga", 0.1667, 0.3333, 0.3665], ["Ga", 0.3333, 0.6667, 0.3665], ["Ga", 0.3333, 0.1667, 0.3665], ["Ga", 0.5, 0.5, 0.3665], ["Ga", 0.6667, 0.8333, 0.3665], ["Ga", 0.5, 0.0, 0.3665], ["Ga", 0.6667, 0.3333, 0.3665], ["Ga", 0.8333, 0.6667, 0.3665], ["Ga", 0.8333, 0.1667, 0.3665], ["N", 0.1667, 0.6667, 0.3533], ["N", 0.3333, 1.0, 0.3533], ["N", 0.1667, 0.1667, 0.3533], ["N", 0.3333, 0.5, 0.3533], ["N", 0.5, 0.8333, 0.3533], ["N", 0.5, 0.3333, 0.3533], ["N", 0.6667, 0.6667, 0.3533], ["N", 0.8333, 1.0, 0.3533], ["N", 0.6667, 0.1667, 0.3533], ["N", 0.8333, 0.5, 0.3533], ["N", 0.0, 0.8333, 0.3533], ["N", 1.0, 0.3333, 0.3533], ["H", 0.3333, 1.0, 0.3321], ["H", 0.1667, 0.1667, 0.3321], ["H", 0.3333, 0.5, 0.3321], ["H", 0.5, 0.8333, 0.3321], ["H", 0.6667, 0.6667, 0.3321], ["H", 0.6667, 0.1667, 0.3321], ["H", 0.8333, 0.5, 0.3321], ["H", 0.0, 0.8333, 0.3321], ["H", 1.0, 0.3333, 0.3321], ["Ga", 0.0003, 0.4997, 0.0001], ["Ga", 0.168, 0.8348, 0.0006], ["Ga", 0.9945, 0.9971, 0.9999], ["Ga", 0.1655, 0.3347, 0.9995], ["Ga", 0.3309, 0.6628, 0.9992], ["Ga", 0.3334, 0.163, 0.0001], ["Ga", 0.5, 0.4999, 0.9993], ["Ga", 0.6662, 0.8325, 0.0017], ["Ga", 0.4951, 0.9976, 0.0006], ["Ga", 0.6691, 0.331, 0.0007], ["Ga", 0.8354, 0.6653, 0.0005], ["Ga", 0.8297, 0.1627, 0.0006], ["N", 0.1678, 0.6677, 0.0133], ["N", 0.3323, 0.9994, 0.0153], ["N", 0.1649, 0.1661, 0.0114], ["N", 0.3328, 0.4986, 0.0135], ["N", 0.4968, 0.8295, 0.0125], ["N", 0.5012, 0.3325, 0.0122], ["N", 0.6694, 0.6669, 0.0132], ["N", 0.8313, 0.998, 0.0149], ["N", 0.6635, 0.1618, 0.0136], ["N", 0.8349, 0.4992, 0.0138], ["N", 0.0005, 0.8342, 0.013], ["N", 0.9965, 0.3302, 0.0131], ["Ga", 0.1673, 0.6672, 0.0537], ["Ga", 0.3332, 0.9999, 0.0546], ["Ga", 0.1664, 0.1668, 0.0531], ["Ga", 0.3333, 0.5, 0.0537], ["Ga", 0.4989, 0.8326, 0.0536], ["Ga", 0.5002, 0.3333, 0.0533], ["Ga", 0.6673, 0.6666, 0.0538], ["Ga", 0.8333, 1.0, 0.0545], ["Ga", 0.6662, 0.1657, 0.0539], ["Ga", 0.834, 0.5001, 0.054], ["Ga", 0.0004, 0.8338, 0.0536], ["Ga", 0.9995, 0.3329, 0.0536], ["N", 0.0, 0.5, 0.0672], ["N", 0.1667, 0.8333, 0.0672], ["N", 0.0, 0.0, 0.0672], ["N", 0.1667, 0.3333, 0.0672], ["N", 0.3333, 0.6667, 0.0672], ["N", 0.3333, 0.1667, 0.0672], ["N", 0.5, 0.5, 0.0672], ["N", 0.6667, 0.8333, 0.0672], ["N", 0.5, 0.0, 0.0672], ["N", 0.6667, 0.3333, 0.0672], ["N", 0.8333, 0.6667, 0.0672], ["N", 0.8333, 0.1667, 0.0672], ["Ga", 0.0, 0.5, 0.1078], ["Ga", 0.1667, 0.8333, 0.1078], ["Ga", 0.0, 0.0, 0.1078], ["Ga", 0.1667, 0.3333, 0.1078], ["Ga", 0.3333, 0.6667, 0.1078], ["Ga", 0.3333, 0.1667, 0.1078], ["Ga", 0.5, 0.5, 0.1078], ["Ga", 0.6667, 0.8333, 0.1078], ["Ga", 0.5, 0.0, 0.1078], ["Ga", 0.6667, 0.3333, 0.1078], ["Ga", 0.8333, 0.6667, 0.1078], ["Ga", 0.8333, 0.1667, 0.1078], ["N", 0.1667, 0.6667, 0.121], ["N", 0.3333, 1.0, 0.121], ["N", 0.1667, 0.1667, 0.121], ["N", 0.3333, 0.5, 0.121], ["N", 0.5, 0.8333, 0.121], ["N", 0.5, 0.3333, 0.121], ["N", 0.6667, 0.6667, 0.121], ["N", 0.8333, 1.0, 0.121], ["N", 0.6667, 0.1667, 0.121], ["N", 0.8333, 0.5, 0.121], ["N", 0.0, 0.8333, 0.121], ["N", 1.0, 0.3333, 0.121], ["Ga", 0.1667, 0.6667, 0.1616], ["Ga", 0.3333, 1.0, 0.1616], ["Ga", 0.1667, 0.1667, 0.1616], ["Ga", 0.3333, 0.5, 0.1616], ["Ga", 0.5, 0.8333, 0.1616], ["Ga", 0.5, 0.3333, 0.1616], ["Ga", 0.6667, 0.6667, 0.1616], ["Ga", 0.8333, 1.0, 0.1616], ["Ga", 0.6667, 0.1667, 0.1616], ["Ga", 0.8333, 0.5, 0.1616], ["Ga", 0.0, 0.8333, 0.1616], ["Ga", 1.0, 0.3333, 0.1616], ["N", 0.0, 0.5, 0.1749], ["N", 0.1667, 0.8333, 0.1749], ["N", 0.0, 0.0, 0.1749], ["N", 0.1667, 0.3333, 0.1749], ["N", 0.3333, 0.6667, 0.1749], ["N", 0.3333, 0.1667, 0.1749], ["N", 0.5, 0.5, 0.1749], ["N", 0.6667, 0.8333, 0.1749], ["N", 0.5, 0.0, 0.1749], ["N", 0.6667, 0.3333, 0.1749], ["N", 0.8333, 0.6667, 0.1749], ["N", 0.8333, 0.1667, 0.1749], ["Ga", 0.0, 0.5, 0.2155], ["Ga", 0.1667, 0.8333, 0.2155], ["Ga", 0.0, 0.0, 0.2155], ["Ga", 0.1667, 0.3333, 0.2155], ["Ga", 0.3333, 0.6667, 0.2155], ["Ga", 0.3333, 0.1667, 0.2155], ["Ga", 0.5, 0.5, 0.2155], ["Ga", 0.6667, 0.8333, 0.2155], ["Ga", 0.5, 0.0, 0.2155], ["Ga", 0.6667, 0.3333, 0.2155], ["Ga", 0.8333, 0.6667, 0.2155], ["Ga", 0.8333, 0.1667, 0.2155], ["N", 0.1667, 0.6667, 0.2288], ["N", 0.3333, 1.0, 0.2288], ["N", 0.1667, 0.1667, 0.2288], ["N", 0.3333, 0.5, 0.2288], ["N", 0.5, 0.8333, 0.2288], ["N", 0.5, 0.3333, 0.2288], ["N", 0.6667, 0.6667, 0.2288], ["N", 0.8333, 1.0, 0.2288], ["N", 0.6667, 0.1667, 0.2288], ["N", 0.8333, 0.5, 0.2288], ["N", 0.0, 0.8333, 0.2288], ["N", 1.0, 0.3333, 0.2288], ["H", 0.3333, 1.0, 0.25], ["H", 0.1667, 0.1667, 0.25], ["H", 0.3333, 0.5, 0.25], ["H", 0.5, 0.8333, 0.25], ["H", 0.6667, 0.6667, 0.25], ["H", 0.6667, 0.1667, 0.25], ["H", 0.8333, 0.5, 0.25], ["H", 0.0, 0.8333, 0.25], ["H", 1.0, 0.3333, 0.25], ["P", 0.1704, 0.5018, 0.9501], ["P", 0.9473, 0.8182, 0.7433], ["O", 0.371, 0.8825, 0.7342], ["O", 0.817, 0.2454, 0.7348], ["O", 0.717, 0.4763, 0.9288], ["O", 0.4764, 0.8097, 0.6711], ["O", 0.7032, 0.5941, 0.8711], ["O", 0.6379, 0.1076, 0.8195], ["O", 0.5138, 0.5253, 0.9626], ["O", 0.1058, 0.4095, 0.771], ["Sc", 0.1927, 0.0678, 0.787], ["Sc", 0.5439, 0.6542, 0.9352], ["O", 0.9118, 0.6195, 0.793], ["O", 0.5056, 0.3503, 0.8829], ["O", 0.3102, 0.9638, 0.6761], ["O", 0.5399, 0.6076, 0.7146], ["O", 0.4695, 0.4941, 0.8478], ["O", 0.0512, 0.5167, 0.9631], ["O", 0.5883, 0.2859, 0.6172], ["Sc", 0.9923, 0.3925, 0.8922], ["O", 0.6511, 0.4958, 0.6702], ["P", 0.3396, 0.7382, 0.7488], ["O", 0.4581, 0.9865, 0.963], ["O", 0.006, 0.2339, 0.8846], ["O", 0.9933, 0.4305, 0.6987], ["O", 0.0601, 0.1568, 0.659], ["Sc", 0.839, 0.0182, 0.6426], ["O", 0.4605, 0.1176, 0.7153], ["O", 0.7088, 0.3877, 0.8278], ["Sc", 0.2053, 0.5097, 0.6436], ["P", 0.8149, 0.9878, 0.9513], ["O", 0.844, 0.6646, 0.6218], ["O", 0.0365, 0.5008, 0.6192], ["O", 0.3298, 0.4506, 0.666], ["O", 0.9445, 0.6768, 0.913], ["O", 0.1951, 0.8664, 0.9629], ["P", 0.7757, 0.4743, 0.6776], ["O", 0.3394, 0.4533, 0.7866], ["O", 0.3345, 0.6703, 0.6211], ["Sc", 0.4357, 0.1481, 0.8913], ["O", 0.6666, 0.5962, 0.7962], ["O", 0.4738, 0.7476, 0.7578], ["O", 0.4938, 0.9939, 0.6222], ["O", 0.8114, 0.1531, 0.6194], ["Sc", 0.3471, 0.5039, 0.7071], ["O", 0.2696, 0.6393, 0.7234], ["O", 0.7465, 0.7114, 0.9274], ["P", 0.7166, 0.3334, 0.934], ["O", 0.8023, 0.6691, 0.7528], ["O", 0.2584, 0.3706, 0.7379], ["O", 0.6979, 0.0442, 0.6677], ["Sc", 0.6864, 0.6745, 0.6412], ["O", 0.6981, 0.4176, 0.7709], ["O", 0.1688, 0.653, 0.6658], ["O", 0.7261, 0.0135, 0.8584], ["O", 0.8681, 0.874, 0.7271], ["Sc", 0.3404, 0.8396, 0.6455], ["P", 0.1235, 0.9552, 0.8549], ["P", 0.7703, 0.571, 0.7798], ["O", 0.8767, 0.6563, 0.9636], ["O", 0.7325, 0.3273, 0.9655], ["P", 0.8815, 0.3823, 0.7218], ["O", 0.755, 0.4042, 0.7068], ["O", 0.3364, 0.1306, 0.9627], ["O", 0.1454, 0.209, 0.7781], ["P", 0.8264, 0.6373, 0.9337], ["O", 0.9559, 0.5153, 0.7411], ["O", 0.2478, 0.0624, 0.8712], ["Sc", 0.0381, 0.5369, 0.7809], ["O", 0.0171, 0.8985, 0.7693], ["O", 0.1581, 0.4988, 0.9189], ["O", 0.8021, 0.3932, 0.6553], ["O", 0.1653, 0.3679, 0.9615], ["O", 0.1485, 0.3166, 0.618], ["O", 0.5245, 0.1992, 0.6674], ["Sc", 0.0056, 0.6381, 0.6396], ["P", 0.5428, 0.4993, 0.8752], ["O", 0.9793, 0.9235, 0.8692], ["Sc", 0.6516, 0.7645, 0.7364], ["P", 0.8436, 0.4021, 0.8385], ["Sc", 0.9102, 0.6915, 0.8726], ["O", 0.7226, 0.8447, 0.618], ["O", 0.3157, 0.6309, 0.9596], ["P", 0.1312, 0.1785, 0.6314], ["O", 0.2317, 0.7072, 0.7713], ["O", 0.3278, 0.2052, 0.6854], ["P", 0.33, 0.9945, 0.9515], ["O", 0.017, 0.0457, 0.6157], ["O", 0.3273, 0.9937, 0.9204], ["O", 0.6744, 0.8548, 0.9622], ["O", 0.6357, 0.9059, 0.7127], ["O", 0.1275, 0.0073, 0.8255], ["O", 0.5364, 0.0925, 0.7627], ["O", 0.4947, 0.5636, 0.8981], ["Sc", 0.4763, 0.4364, 0.8093], ["O", 0.5812, 0.2203, 0.9232], ["O", 0.5227, 0.5147, 0.6219], ["Sc", 0.6582, 0.183, 0.6398], ["P", 0.6255, 0.8959, 0.6816], ["Sc", 0.8896, 0.0403, 0.8817], ["P", 0.2117, 0.3605, 0.7681], ["Sc", 0.4491, 0.3521, 0.6524], ["O", 0.2769, 0.191, 0.626], ["Sc", 0.5971, 0.2353, 0.794], ["O", 0.5497, 0.0899, 0.8683], ["O", 0.0406, 0.7811, 0.7263], ["O", 0.1647, 0.8107, 0.6214], ["Sc", 0.088, 0.6458, 0.7058], ["O", 0.9467, 0.4152, 0.8164], ["O", 0.8181, 0.1188, 0.963], ["P", 0.6685, 0.1074, 0.85], ["O", 0.8082, 0.9859, 0.9201], ["O", 0.9096, 0.6212, 0.6791], ["O", 0.843, 0.3434, 0.9195], ["O", 0.7203, 0.837, 0.6701], ["P", 0.3945, 0.1142, 0.6855], ["O", 0.289, 0.0383, 0.7541], ["O", 0.4238, 0.2376, 0.8007], ["O", 0.9208, 0.5092, 0.8622], ["P", 0.4143, 0.0358, 0.7435], ["O", 0.1027, 0.8069, 0.8551], ["O", 0.9409, 0.9777, 0.9624], ["O", 0.802, 0.2636, 0.8565]]}, "definitions": "The barrier for holes is the channel's valence edge less the insulator's, and that for electrons is the insulator's conduction edge less the channel's. By our own rule, the glass's valence edge passes over one filled level for every 20 anions, which in oxides usually puts it 0.2 to 0.7 eV under the highest, and with nitrogen can put it further. Its conduction edge passes over up to as many empty levels that are spread over fewer than ten atoms.", "run_times": ["r²SCAN and HSE06 on the channel's crystal (4 atoms): 11 s on 16 vCPUs (Intel Xeon).", "melt, quench and vibrations of the glass with PET-MAD, 6 runs (108 atoms): 1,776 to 3,409 s each on 4 vCPUs (AMD EPYC).", "r²SCAN relaxation of the glass in the DFT code, 6 runs (108 atoms): 344 to 529 s each on 16 vCPUs (AMD EPYC, Intel Xeon).", "levels of the glass in the DFT code, once with HSE06 and twice with dielectric-dependent PBE0, 6 runs (108 atoms): 253 to 721 s each on 16 vCPUs (AMD EPYC, Intel Xeon).", "melt and quench of the insulator on the channel with PET-MAD, 10 runs (291 atoms): 1,222 to 1,994 s each on 16 vCPUs (AMD EPYC).", "r²SCAN relaxation of the stack in the DFT code, 10 runs (381 atoms): 354 to 1,267 s each on 16 vCPUs (AMD EPYC, Intel Xeon)."]}